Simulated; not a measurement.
{"formula": "Be3Mn4Ge3O12S", "space_group": "P-43n", "property": "a calculation that gave no result", "of": {"calculation": "magnetocrystalline anisotropy", "settings": {"functional": "r2SCAN", "self-consistent": false}}, "method": {"name": "magnetocrystalline anisotropy, for the crystal as relaxed in r²SCAN+U (U = 1.7 eV on Mn)", "program": "dft"}, "notes": ["The remaining notes are on the crystal's structure and ground state.", "In our tests on oxides, the gap in r²SCAN with a U missed measured ones by 0.5 eV on average, and was about as often too wide as too narrow.", "r²SCAN+U can choose the wrong magnetic order, or give one to a crystal that really has none."], "structure": {"cell": {"a": 8.458}, "sites": [["Be", "6c", 0.25, 0.5, 0], ["Mn", "8e", 0.1676, 0.1676, 0.1676], ["Ge", "6d", 0.25, 0, 0.5], ["O", "24i", 0.0916, 0.3545, 0.6346], ["S", "2a", 0, 0, 0]], "relaxed_in": "r²SCAN+U (U = 1.7 eV on Mn)", "starting_structure": "a calculated one from the Materials Project"}, "ground_state": {"method": "r²SCAN+U", "program": "dft", "energy_above_hull_meV_per_atom": 0, "magnetic_order": "antiferromagnetic"}, "notes_on_the_results": {"notes": ["The anisotropy is not settled, since the spins' response to spin–orbit coupling comes out unstable. An unstable response may be the method's fault, or the calculated collinear order may be no minimum."]}, "run_times": {"this_calculation": ["r²SCAN single point with force-theorem magnetic anisotropy, stopped by an error, 3 runs (46 atoms, 3×3×3 k-mesh, spin-polarised): 1.9 to 4.1 min each on 16 vCPUs (AMD EPYC), summing to 8.3 min."]}}